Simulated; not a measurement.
{"material": "amorphous SiO₂/largely crystalline HfO₂ with an oxide layer of 50% Nb and 50% Tb", "family": "dipole layers between amorphous silica and largely crystalline hafnia", "design": {"dopant": "Nb", "codopant": "Tb", "share": 50}, "added_cations_1e14_per_cm2": {"Nb": 3.63, "Tb": 3.63}, "method": "Learned potentials made this structure. NEP89 quenched the two films, and PET-MAD relaxed them, and then, with every mass set to 25 u, melted the middle of the stack at 5000 K, held it at 3200 K for 4.5 ps, cooled it to 1400 K in 9 ps and then to 100 K, and relaxed it. r²SCAN in our DFT code at 500 eV (PAW, Γ point, dipole correction) then relaxed it for up to 12 steps, towards 0.12 eV/Å. Atoms tagged 0 stayed where the potentials put them, and those tagged 2 moved as one body. The undoped stacks' and crystalline oxides' values were calculated beforehand in our DFT code, with the same PAW files. A threshold shift is the vacuum step of a blank, which is the same stack with a layer of HfO₂, less this stack's. The learned potential is poor for open 4f shells, so it melted Y in place of Tb, and only the DFT relaxation tells the two apart. There Tb is trivalent, with its 4f electrons held in the core, so their levels are left out of the gap.", "check_against_measurements": "This method missed its check: for six elements, differences between mean shifts were 0.32 V off, where 0.25 was allowed and predicting no change gives 0.44. That supports a large change's direction, and not its size. The other quantities are unchecked. No measured shift was compared for Nb. No measured shift was compared for Tb.", "limits": "There is no silicon channel, gate metal or fixed charge, and the layer was put at the interface by hand. The potentials have no explicit long-range electrostatics. PET-MAD's energies favour large dipoles more than r²SCAN's do, so it probably exaggerates differences between layers. The slab's free faces can set its gap. The melt's height is fixed by an assumed volume for each oxide, which the added thickness mostly repeats.", "note": "This is one small glass. Its step scatters from glass to glass by 0.6 to 1.2 V, depending on the layer, so only the mean of many is a prediction. A state's shares are as our DFT code divides it among the atoms, and another division would give other shares.", "caution": "Some of these results are doubtful; see the notes after them.", "zero_of_the_shifts": "The blank only adds HfO₂ to HfO₂, which should shift nothing, yet its vacuum step lies 0.26 ± 0.05 V from that of the stack with no layer, for an unknown cause. So the zero of these shifts is unsure by about that much, and those from the blank were mostly more negative than the measured ones. This layer's mean shift is negative from the blank and positive from the stack with no layer, so the calculation doesn't show which way it moves a threshold.", "threshold_shift_of_all_cells_V": {"mean": -0.138, "standard_error": 0.072, "cells": 128, "mean_from_the_stack_with_no_layer": 0.127}, "r2SCAN": {"vacuum_step_hafnia_less_silica_eV": -1.607, "slab_gap_eV": 2.941, "highest_filled_state_shares": {"O": 0.95, "Si": 0.01, "Hf": 0.02, "Tb": 0.01, "Nb": 0.01}, "lowest_empty_state_shares": {"O": 0.32, "Si": 0.0, "Hf": 0.05, "Tb": 0.0, "Nb": 0.62}, "threshold_shift_V": 0.019, "largest_force_left_eV_per_angstrom": 0.783, "dopants": {"Nb": {"effective_coordination_number": 4.57, "oxygen_bond_angstrom": 1.914, "share_of_its_oxygens_on_Si": 0.21, "share_of_its_oxygens_on_Hf": 0.58}, "Tb": {"effective_coordination_number": 5.01, "oxygen_bond_angstrom": 2.256, "share_of_its_oxygens_on_Si": 0.4, "share_of_its_oxygens_on_Hf": 0.4}}, "Si_O_Si_bridges": 43, "oxygens_on_one_Si": 10, "O_O_bonds": 0}, "structure_from_the_learned_potentials": {"cell_angstrom": [10.5, 10.5, 30.0], "elements": "O Si O O Si O O O O O O O Si Si O O Si Si O O Si O O O O O O Si Si O Si Si O Si Si Si O Si O O O Si Si O O O O O Si Si O O Si Si O O O O O O Si O O O O Si O O O O Si O O O O Hf O O Hf O O O O O O O Hf O O O O O O Hf O O O O Hf O O O Hf Hf O O Hf Hf O O O O O O O O Hf O Hf O Hf Hf O Hf O Hf O Hf O Hf Hf O Hf O O Hf O Hf Hf O O Hf O Hf O O Tb Nb O O Nb O O O O O O Tb O Nb O O Nb O Tb O O Tb", "tags": "111010100010011100000100100111111011000101011111000100100001010010110010122222112211112221212122112212111122211111121222122221212111212122211211111111111111111111111111", "positions_angstrom": [[2.556, 5.428, 10.675], [3.672, 9.432, 17.2], [0.15, 1.299, 10.283], [10.174, 3.996, 5.496], [7.006, 1.444, 11.942], [6.128, 1.006, 5.974], [6.01, 1.149, 10.668], [4.032, 7.667, 8.597], [0.287, 7.834, 7.812], [8.171, 8.088, 8.162], [6.678, 0.829, 13.377], [9.475, 1.37, 5.887], [5.433, 10.312, 6.868], [3.224, 4.172, 9.865], [9.548, 9.271, 10.134], [8.523, 0.7, 11.77], [9.619, 8.668, 8.562], [2.504, 10.096, 7.13], [2.319, 4.42, 5.875], [2.261, 8.677, 6.328], [0.765, 8.012, 6.268], [6.959, 7.063, 10.212], [1.303, 0.606, 6.757], [10.314, 9.224, 5.657], [8.433, 6.926, 12.38], [5.412, 8.695, 6.551], [7.575, 3.194, 5.798], [2.074, 6.768, 11.486], [4.361, 8.568, 12.348], [4.702, 3.922, 10.551], [6.916, 6.915, 11.825], [9.3, 0.42, 10.285], [10.255, 3.995, 10.034], [4.936, 7.294, 7.293], [5.614, 4.045, 11.909], [0.648, 2.802, 10.747], [6.409, 2.52, 8.1], [6.594, 1.3, 9.162], [6.242, 6.45, 7.74], [2.183, 2.952, 10.166], [8.523, 5.543, 8.72], [9.851, 7.182, 13.167], [10.264, 0.127, 6.541], [8.189, 1.166, 9.373], [0.447, 2.916, 12.328], [2.922, 0.368, 17.154], [6.211, 5.505, 12.131], [5.929, 8.051, 12.417], [9.132, 2.937, 6.205], [0.816, 5.0, 6.128], [6.099, 10.469, 8.351], [1.926, 7.863, 10.284], [6.217, 2.586, 6.475], [9.75, 4.507, 8.594], [0.64, 6.657, 12.261], [9.269, 3.171, 7.809], [0.504, 5.069, 7.726], [4.152, 6.164, 6.417], [0.719, 6.55, 5.564], [4.135, 9.14, 10.812], [3.755, 4.588, 6.647], [3.297, 7.287, 12.449], [2.544, 9.824, 8.722], [3.454, 4.271, 8.211], [9.933, 8.707, 13.621], [7.463, 6.754, 8.733], [4.692, 3.704, 13.199], [6.938, 3.07, 11.938], [3.888, 0.28, 6.727], [4.923, 3.544, 6.149], [3.186, 8.634, 9.611], [9.679, 10.195, 8.004], [1.401, 7.619, 20.565], [2.724, 2.389, 22.484], [10.498, 2.381, 22.678], [4.128, 7.63, 22.974], [2.756, 0.632, 24.435], [8.007, 0.633, 24.435], [10.359, 4.159, 19.082], [7.658, 9.34, 15.345], [10.492, 5.877, 22.683], [8.002, 4.132, 24.45], [3.892, 4.184, 20.812], [3.895, 2.338, 15.508], [9.139, 0.548, 20.775], [6.512, 7.605, 20.842], [9.374, 4.128, 22.974], [2.752, 4.129, 24.444], [0.317, 0.626, 24.494], [2.905, 8.271, 16.452], [2.715, 5.875, 22.487], [1.15, 5.852, 18.76], [7.965, 5.875, 22.488], [7.768, 5.86, 20.404], [7.974, 2.391, 22.488], [10.498, 9.376, 22.675], [6.387, 8.849, 18.733], [3.915, 7.569, 20.863], [1.465, 2.38, 24.066], [8.004, 7.628, 24.439], [3.772, 8.956, 18.804], [5.563, 7.635, 24.504], [7.275, 9.892, 17.094], [10.245, 0.532, 19.045], [3.755, 0.612, 20.842], [9.13, 4.206, 20.769], [4.128, 4.132, 22.974], [6.716, 2.383, 24.071], [5.244, 9.38, 22.682], [7.633, 6.724, 16.528], [6.699, 1.212, 16.435], [1.349, 4.027, 20.467], [9.1, 7.584, 20.805], [6.526, 4.109, 20.685], [8.862, 2.276, 14.92], [0.313, 7.629, 24.499], [5.176, 4.144, 19.114], [5.568, 0.632, 24.496], [9.38, 7.626, 22.971], [5.56, 4.132, 24.503], [7.629, 9.442, 20.41], [4.133, 0.634, 22.97], [2.752, 7.628, 24.441], [6.712, 5.881, 24.074], [5.249, 2.384, 22.681], [7.633, 2.41, 20.298], [5.241, 5.883, 22.688], [2.45, 9.512, 20.374], [2.722, 9.379, 22.486], [2.46, 5.819, 20.39], [10.4, 7.654, 19.14], [9.156, 2.442, 18.907], [1.464, 9.376, 24.066], [9.102, 0.618, 17.189], [7.974, 9.379, 22.487], [2.62, 2.308, 20.302], [0.31, 4.127, 24.5], [9.384, 0.628, 22.969], [6.714, 9.38, 24.068], [6.695, 0.683, 20.14], [1.291, 0.718, 20.47], [1.46, 5.876, 24.07], [6.267, 5.979, 18.936], [8.257, 2.393, 16.84], [3.767, 2.74, 18.673], [1.076, 1.984, 15.554], [0.062, 3.574, 14.279], [3.655, 4.145, 14.766], [9.105, 5.887, 18.826], [9.784, 6.037, 14.456], [9.24, 6.125, 16.373], [8.888, 9.266, 18.814], [1.11, 2.267, 18.478], [5.165, 9.644, 16.596], [4.154, 9.68, 13.462], [9.56, 4.219, 16.834], [2.027, 4.678, 14.178], [5.082, 0.517, 14.835], [0.027, 7.316, 17.029], [2.309, 2.204, 16.854], [2.346, 4.084, 16.686], [3.821, 5.992, 18.79], [5.212, 7.532, 19.416], [6.776, 3.123, 18.376], [2.464, 6.289, 16.891], [4.297, 5.528, 15.72], [0.97, 9.396, 18.837], [8.815, 0.038, 14.089]]}, "structure_after_r2SCAN": {"cell_angstrom": [10.5, 10.5, 30.0], "elements": "O Si O O Si O O O O O O O Si Si O O Si Si O O Si O O O O O O Si Si O Si Si O Si Si Si O Si O O O Si Si O O O O O Si Si O O Si Si O O O O O O Si O O O O Si O O O O Si O O O O Hf O O Hf O O O O O O O Hf O O O O O O Hf O O O O Hf O O O Hf Hf O O Hf Hf O O O O O O O O Hf O Hf O Hf Hf O Hf O Hf O Hf O Hf Hf O Hf O O Hf O Hf Hf O O Hf O Hf O O Tb Nb O O Nb O O O O O O Tb O Nb O O Nb O Tb O O Tb", "tags": "111010100010011100000100100111111011000101011111000100100001010010110010122222112211112221212122112212111122211111121222122221212111212122211211111111111111111111111111", "positions_angstrom": [[2.574, 5.344, 10.629], [3.761, 8.958, 16.823], [0.172, 1.287, 10.212], [10.174, 3.996, 5.496], [7.041, 1.399, 11.918], [6.128, 1.006, 5.974], [6.02, 1.124, 10.663], [4.032, 7.667, 8.597], [0.287, 7.834, 7.812], [8.171, 8.088, 8.162], [6.692, 0.735, 13.307], [9.475, 1.37, 5.887], [5.433, 10.312, 6.868], [3.264, 4.112, 9.827], [9.568, 9.261, 10.128], [8.568, 0.678, 11.722], [9.619, 8.668, 8.562], [2.504, 10.096, 7.13], [2.319, 4.42, 5.875], [2.261, 8.677, 6.328], [0.765, 8.012, 6.268], [6.935, 7.065, 10.202], [1.303, 0.606, 6.757], [10.314, 9.224, 5.657], [8.419, 6.922, 12.338], [5.412, 8.695, 6.551], [7.575, 3.194, 5.798], [2.053, 6.667, 11.413], [4.297, 8.451, 12.31], [4.773, 3.884, 10.447], [6.895, 6.88, 11.804], [9.322, 0.416, 10.225], [10.291, 3.978, 10.019], [4.936, 7.294, 7.293], [5.644, 3.994, 11.822], [0.707, 2.771, 10.675], [6.409, 2.52, 8.1], [6.594, 1.3, 9.162], [6.242, 6.45, 7.74], [2.24, 2.879, 10.101], [8.523, 5.543, 8.72], [9.868, 7.013, 13.095], [10.264, 0.127, 6.541], [8.191, 1.164, 9.346], [0.584, 2.889, 12.263], [3.135, -0.048, 16.67], [6.249, 5.44, 12.096], [5.869, 7.965, 12.41], [9.132, 2.937, 6.205], [0.816, 5.0, 6.128], [6.099, 10.469, 8.351], [1.894, 7.793, 10.242], [6.217, 2.586, 6.475], [9.75, 4.507, 8.594], [0.617, 6.445, 12.167], [9.269, 3.171, 7.809], [0.504, 5.069, 7.726], [4.152, 6.164, 6.417], [0.719, 6.55, 5.564], [4.092, 9.077, 10.805], [3.755, 4.588, 6.647], [3.26, 7.157, 12.396], [2.544, 9.824, 8.722], [3.454, 4.271, 8.211], [10.141, 8.491, 13.603], [7.463, 6.754, 8.733], [4.612, 3.643, 13.022], [6.971, 3.029, 11.922], [3.888, 0.28, 6.727], [4.923, 3.544, 6.149], [3.149, 8.602, 9.594], [9.679, 10.195, 8.004], [1.426, 7.193, 20.286], [2.737, 1.953, 22.158], [10.511, 1.944, 22.352], [4.141, 7.194, 22.648], [2.769, 0.196, 24.108], [8.021, 0.196, 24.109], [10.368, 3.741, 18.74], [7.634, 9.051, 14.87], [10.505, 5.441, 22.357], [8.015, 3.695, 24.123], [3.9, 3.76, 20.486], [4.016, 2.082, 15.288], [9.166, 0.111, 20.447], [6.525, 7.163, 20.536], [9.388, 3.691, 22.648], [2.765, 3.693, 24.118], [0.33, 0.19, 24.167], [2.919, 7.846, 16.094], [2.728, 5.439, 22.16], [1.117, 5.458, 18.476], [7.978, 5.439, 22.162], [7.746, 5.445, 20.081], [7.988, 1.955, 22.162], [10.511, 8.939, 22.349], [6.389, 8.48, 18.487], [3.938, 7.166, 20.54], [1.478, 1.944, 23.74], [8.018, 7.192, 24.113], [3.785, 8.526, 18.445], [5.576, 7.199, 24.178], [7.376, 9.248, 16.721], [10.284, 0.087, 18.705], [3.778, 0.156, 20.525], [9.145, 3.797, 20.413], [4.141, 3.695, 22.647], [6.73, 1.947, 23.745], [5.257, 8.944, 22.356], [7.738, 6.967, 16.461], [6.771, 0.684, 16.354], [1.372, 3.584, 20.099], [9.116, 7.154, 20.503], [6.52, 3.694, 20.371], [8.886, 2.043, 14.722], [0.326, 7.192, 24.172], [5.167, 3.728, 18.785], [5.581, 0.195, 24.17], [9.393, 7.19, 22.645], [5.574, 3.695, 24.176], [7.633, 9.044, 20.098], [4.147, 0.197, 22.644], [2.766, 7.192, 24.115], [6.725, 5.444, 23.748], [5.262, 1.948, 22.355], [7.648, 2.001, 19.986], [5.254, 5.447, 22.361], [2.495, 9.073, 20.046], [2.735, 8.943, 22.159], [2.48, 5.384, 20.056], [10.432, 7.251, 18.897], [9.194, 1.982, 18.583], [1.477, 8.94, 23.74], [9.238, 0.134, 16.776], [7.987, 8.942, 22.16], [2.643, 1.851, 19.993], [0.323, 3.691, 24.174], [9.398, 0.192, 22.642], [6.728, 8.944, 23.742], [6.704, 0.296, 19.909], [1.314, 0.268, 20.156], [1.474, 5.439, 23.744], [6.285, 5.567, 18.597], [8.277, 1.915, 16.607], [3.866, 2.202, 18.428], [1.172, 1.779, 15.294], [0.072, 3.44, 14.215], [3.704, 3.902, 14.676], [9.081, 5.526, 18.484], [9.691, 5.821, 14.338], [9.154, 5.888, 16.255], [8.924, 8.845, 18.51], [1.171, 1.783, 18.167], [5.282, 9.037, 16.27], [4.009, 9.53, 13.426], [9.568, 3.929, 16.589], [2.03, 4.734, 14.47], [5.156, 0.221, 14.74], [0.077, 6.935, 16.739], [2.428, 1.805, 16.603], [2.548, 3.661, 16.669], [3.821, 5.588, 18.49], [5.222, 7.115, 19.09], [6.83, 2.76, 18.073], [2.314, 5.902, 16.489], [4.525, 5.113, 15.66], [1.016, 8.954, 18.518], [8.972, -0.172, 13.938]]}, "notes_on_the_results": {"known_limit": "Where our DFT code holds a lanthanide's 4f shell in the core, it uses pslibrary's PAW files with an added f projector. That projector was set by agreement with VASP, so a repeat in VASP isn't wholly independent. "}, "run_times": ["melt and quench of 2 cells with the learned potential PET-MAD, 64 runs (168 atoms): 2,110 to 5,756 s each on 4 vCPUs (AMD EPYC, Intel Xeon).", "r²SCAN relaxation in our DFT code, 128 runs (168 atoms): 141 to 1,227 s each on 16 vCPUs (AMD EPYC, Intel Xeon).", "HSE06 single point in our DFT code, 4 runs (168 atoms): 643 to 1,823 s each on 16 vCPUs (AMD EPYC, Intel Xeon)."]}